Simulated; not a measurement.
{"formula": "C8H13NO7", "space_group": "P-1", "property": "effective masses", "method": {"name": "r²SCAN+rVV10 without spin–orbit coupling or phonons, as the bare bands' conductivity masses, averaged over each edge's carriers at 300 K", "program": "The DFT code and BoltzTraP2 26.3.1"}, "notes": ["A carrier's mass is the harmonic mean over directions.", "The distance to the next band is the least at one k-point, among the states within 0.1 eV of the edge.", "A density-of-states mass gives the effective density of states at 300 K, and can lie under the conductivity mass where a band isn't parabolic.", "Values are capped at 50 mₑ. A heavier mass is only rough, and the interpolation's noise can make it far too light.", "Coordinates of k are in the reciprocal axes of the conventional cell.", "The remaining notes are on the crystal's structure and ground state.", "In a crystal of molecules, the gap in r²SCAN+rVV10 was typically 35 to 45% narrower than by G₀W₀ in our tests."], "caution": "Some of these results are doubtful; see the notes after them.", "values": {"electron_mass_mₑ": 11, "electron_masses_by_direction_mₑ": {"at 4° from [110]": 6.2, "at 15° from [1−10]": 9.7, "normal to the ab plane": "over 50"}, "electron_density_of_states_mass_mₑ": 8.3, "effective_density_of_conduction_states_at_300_K_per_cm3": 6e+20, "conduction_bottom_at": "zone-boundary point k = (0, 0.5, 0)", "distance_to_the_next_conduction_band_eV": 0.1, "hole_mass_mₑ": 8.3, "hole_masses_by_direction_mₑ": {"along a": 2.9, "at 13° from [111]": "over 50", "at 16° from [01−1]": "over 50"}, "hole_density_of_states_mass_mₑ": 9.9, "effective_density_of_valence_states_at_300_K_per_cm3": 7.8e+20, "valence_top_at": "zone-boundary point k = (0.5, 0, −0.5)", "distance_to_the_next_valence_band_eV": 0.2}, "structure": {"cell": {"a": 5.772, "b": 8.188, "c": 10.567, "alpha": 97.11, "beta": 105.73, "gamma": 90.84}, "sites": [["C", "2i", 0.0087, 0.2245, 0.0651], ["C", "2i", 0.1014, 0.8115, 0.5519], ["C", "2i", 0.2506, 0.3186, 0.1029], ["C", "2i", 0.2966, 0.4308, 0.2346], ["C", "2i", 0.3608, 0.1172, 0.7739], ["C", "2i", 0.3564, 0.877, 0.5929], ["C", "2i", 0.4367, 0.5179, 0.7049], ["C", "2i", 0.4623, 0.0034, 0.6847], ["H", "2i", 0.0011, 0.8529, 0.8594], ["H", "2i", 0.0144, 0.854, 0.0289], ["H", "2i", -0.0056, 0.5607, 0.1447], ["H", "2i", 0.0455, -0.0028, 0.6955], ["H", "2i", 0.1396, 0.6931, 0.9448], ["H", "2i", 0.1248, 0.6315, 0.3055], ["H", "2i", 0.2351, 0.3671, 0.3057], ["H", "2i", 0.2556, 0.6693, 0.1864], ["H", "2i", 0.2191, 0.3644, 0.5736], ["H", "2i", 0.3696, 0.3645, 0.953], ["H", "2i", 0.3472, 0.9699, 0.3016], ["H", "2i", 0.3966, 0.2331, 0.1148], ["H", "2i", 0.4685, 0.8108, 0.5384], ["O", "2i", 0.0473, 0.6926, 0.4602], ["O", "2i", 0.0525, 0.1257, 0.3927], ["O", "2i", 0.1355, 0.1027, 0.77], ["O", "2i", 0.2679, 0.4198, 0.0043], ["O", "2i", 0.2776, 0.5842, 0.7441], ["O", "2i", 0.4006, 0.3974, 0.6057], ["O", "2i", 0.4979, 0.2262, 0.8516], ["N", "2i", 0.1573, 0.5829, 0.2172]], "relaxed_in": "r²SCAN+rVV10", "starting_structure": "a measured one from the Crystallography Open Database"}, "ground_state": {"method": "r²SCAN+rVV10", "program": "dft", "energy_above_hull_meV_per_atom": 161, "magnetic_order": "none"}, "notes_on_the_results": {"notes": ["Electrons, whose edge lies at the zone-boundary point k = (0, 0.5, 0): 6.17 mₑ at 4° from [110], 9.67 at 15° from [1−10] and 290 normal to the ab plane, with a harmonic mean of 11.2. Their density-of-states mass, with all bands and valleys, is 8.31 mₑ. At the edge's own wavevector, the next band lies 0.36 eV higher. Among the states within 0.1 eV of the edge, that vertical distance falls to about 0.10 eV.", "Holes, whose edge lies at the zone-boundary point k = (0.5, 0, −0.5): 2.87 mₑ along a, 92 at 13° from [111] and 1200 at 16° from [01−1], with a harmonic mean of 8.33. Their density-of-states mass, with all bands and valleys, is 9.87 mₑ. At the edge's own wavevector, the next band lies 0.32 eV lower. Among the states within 0.1 eV of the edge, that vertical distance falls to about 0.20 eV.", "HSE06 puts the valence top at zone-boundary point k = (0.5, −0.5, 0), so the holes' masses may differ from these."], "on_the_method": {"known_error": "We have no test on crystals of molecules or on bands as narrow as its electrons' and holes', whose masses depend strongly on the functional, and whose real carriers often hop as small polarons."}}, "run_times": {"this_property": ["r²SCAN+rVV10 single point with band energies, 5 runs (58 atoms, 24 k-points): from 14 s (bands at 58 k-points) to 61 s (bands at 320 k-points) on 16 vCPUs, summing to 3.0 min.", "BoltzTraP2, band interpolation and Boltzmann transport (58 atoms, 6 bands, 316 irreducible k-points): 4 s on 4 vCPUs (AMD EPYC).", "Together these used 49 vCPU-minutes."]}}